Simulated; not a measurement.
{"formula": "AgAu5Si", "space_group": "P4/mmm", "property": "Bader charges", "method": {"name": "r²SCAN, with Bader's analysis of the density", "program": "our DFT code", "known_error": "In our tests on over 100 crystals, our DFT code's and VASP's mean charges of an element differed by 0.01 e in the median, and by about 0.3 e at most, in perchlorates, where our DFT code's match a calculation with all the electrons."}, "notes": ["Sites are numbered by element in the order of the structure's list, and are given only where an element's atoms differ by 0.05 e or more.", "A Bader charge is not an oxidation state: in a salt it's usually smaller, and in an alloy it also counts how the atoms share the space.", "Our own script averages the atoms' charges, and gives any maximum of the density on a bond between two like atoms of a non-metal or metalloid to those atoms.", "Electrons between the atoms, as in an electride, count as an atom's unless the density has a maximum there.", "The values leave out spin–orbit coupling."], "caution": "The crystal's structure or ground state is in some doubt; see the notes after the results.", "structure": {"cell": {"a": 4.179, "c": 7.059}, "sites": [["Ag", "1a", 0, 0, 0], ["Au", "1c", 0.5, 0.5, 0], ["Au", "4i", 0, 0.5, 0.2924], ["Si", "1b", 0, 0, 0.5]], "relaxed_in": "r²SCAN", "starting_structure": "a calculated one from the Alexandria database"}, "values": {"mean_charges_e": {"Ag": 0.27, "Au": -0.26, "Si": 1.02}, "charges_of_unlike_sites_e": {"Au1": -0.12, "Au2": -0.29}, "mean_basin_volumes_Å3": {"Ag": 15.6, "Au": 19.5, "Si": 10.4}}, "ground_state": {"method": "r²SCAN", "program": "our DFT code", "energy_above_hull_meV_per_atom": 25, "magnetic_order": "none"}, "notes_on_the_results": {"notes": ["The remaining notes are on the crystal's structure and ground state.", "Another structure of this formula, one from OQMD in space group P4/mmm too but with its atoms arranged differently, lies 19 meV per atom below the crystal."]}, "run_times": {"this_property": ["Our DFT code, r²SCAN single point with Bader charges (7 atoms, 720 k-points): 16 s on 4 vCPUs (AMD EPYC)."]}}